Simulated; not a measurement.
{"material": "amorphous SiO₂/largely crystalline HfO₂ with an oxide layer of 75% Ca and 25% Sr", "family": "dipole layers between amorphous silica and largely crystalline hafnia", "design": {"dopant": "Sr", "codopant": "Ca", "share": 75}, "added_cations_1e14_per_cm2": {"Ca": 5.44, "Sr": 1.81}, "method": "Learned potentials made this structure. NEP89 quenched the two films, and PET-MAD relaxed them, and then, with every mass set to 25 u, melted the middle of the stack at 5000 K, held it at 3200 K for 4.5 ps, cooled it to 1400 K in 9 ps and then to 100 K, and relaxed it. r²SCAN at 500 eV (PAW, Γ point, dipole correction) then relaxed it for up to 12 steps, towards 0.12 eV/Å. Atoms tagged 0 stayed where the potentials put them, and those tagged 2 moved as one body. The undoped stacks' and crystalline oxides' values were calculated beforehand in the DFT code, with the same PAW files. A threshold shift is the vacuum step of a blank, which is the same stack with a layer of HfO₂, less this stack's.", "check_against_measurements": "This method missed its check: for six elements, differences between mean shifts were 0.32 V off, where 0.25 was allowed and predicting no change gives 0.44. That supports a large change's direction, and not its size. The other quantities are unchecked. No measured shift was compared for Ca. Measured with Sr alone, in other stacks: the most negative of five caps of unknown dose (Kirsch et al., Applied Physics Letters, 2008), whose shifts were 0.25 to 0.6 V in size (Sivasubramani et al., VLSI Symposium 2007).", "limits": "There is no silicon channel, gate metal or fixed charge, and the layer was put at the interface by hand. The potentials have no explicit long-range electrostatics. PET-MAD's energies favour large dipoles more than r²SCAN's do, so it probably exaggerates differences between layers. The slab's free faces can set its gap. The melt's height is fixed by an assumed volume for each oxide, which the added thickness mostly repeats.", "note": "This is one small glass. Its step scatters from glass to glass by 0.6 to 1.2 V, depending on the layer, so only the mean of many is a prediction. A state's shares are as the DFT code divides it among the atoms, and another division would give other shares.", "zero_of_the_shifts": "The blank only adds HfO₂ to HfO₂, which should shift nothing, yet its vacuum step lies 0.26 ± 0.05 V from that of the stack with no layer, for an unknown cause. So the zero of these shifts is unsure by about that much, and those from the blank were mostly more negative than the measured ones.", "threshold_shift_of_all_cells_V": {"mean": -0.994, "standard_error": 0.088, "cells": 128, "mean_from_the_stack_with_no_layer": -0.729}, "r2SCAN": {"vacuum_step_hafnia_less_silica_eV": -1.744, "slab_gap_eV": 3.676, "highest_filled_state_shares": {"O": 0.95, "Si": 0.04, "Hf": 0.0, "Ca": 0.01, "Sr": 0.0}, "lowest_empty_state_shares": {"O": 0.39, "Si": 0.0, "Hf": 0.61, "Ca": 0.0, "Sr": 0.0}, "threshold_shift_V": 0.195, "largest_force_left_eV_per_angstrom": 0.226, "dopants": {"Ca": {"effective_coordination_number": 4.31, "oxygen_bond_angstrom": 2.316, "share_of_its_oxygens_on_Si": 0.86, "share_of_its_oxygens_on_Hf": 0.24}, "Sr": {"effective_coordination_number": 6.21, "oxygen_bond_angstrom": 2.645, "share_of_its_oxygens_on_Si": 0.85, "share_of_its_oxygens_on_Hf": 0.31}}, "Si_O_Si_bridges": 38, "oxygens_on_one_Si": 20, "O_O_bonds": 0}, "structure_from_the_learned_potentials": {"cell_angstrom": [10.5, 10.5, 29.0], "elements": "O O Si O O O O O O O Si O O O Si Si O O Si Si O O Si Si O O Si O Si Si O Si Si Si Si Si O Si Si O Si O Si O O O O O Si O O O O O O Si O O O O O O O Si O O Si O O O O O Hf O O Hf O O O O O Hf Hf Hf O Hf O O O O Hf O O O Hf O O Hf Hf O O O O O O O Hf O O O Hf Hf Hf O O O O O O O O Hf O O O Hf Hf Hf O Hf O Hf O O Hf O O O O Hf Hf Hf O O O Ca O Ca Ca Sr O O Ca Sr O Ca O Ca O O", "tags": "0101110100101101000010010111110001110000000001010000111101111101111110002112122122111122222122111122112112122111211221212211211212222112112212211111111111111111", "positions_angstrom": [[8.918, 8.432, 8.448], [2.723, 0.723, 11.976], [9.775, 1.052, 7.214], [6.764, 9.322, 9.935], [9.034, 8.989, 10.961], [5.197, 0.666, 11.056], [4.837, 8.443, 8.046], [0.829, 7.969, 11.487], [6.283, 1.078, 8.662], [0.777, 1.049, 6.627], [6.81, 9.371, 16.742], [5.702, 6.305, 5.618], [0.438, 0.224, 11.027], [4.913, 6.564, 9.986], [7.134, 6.383, 6.49], [2.317, 1.912, 13.005], [3.78, 4.45, 5.363], [2.109, 9.531, 5.502], [1.842, 8.138, 6.344], [5.511, 2.351, 8.016], [7.182, 10.477, 17.97], [2.535, 3.349, 7.316], [4.111, 5.93, 6.013], [9.42, 4.144, 10.561], [6.579, 3.515, 7.794], [0.832, 2.065, 13.583], [0.446, 1.437, 9.972], [4.601, 4.99, 11.92], [10.413, 9.3, 11.705], [8.091, 8.298, 9.872], [4.159, 5.885, 7.637], [8.142, 3.76, 7.516], [2.794, 3.078, 8.886], [3.32, 2.379, 15.657], [3.087, 4.641, 11.447], [0.596, 6.39, 11.981], [8.94, 2.442, 6.915], [2.239, 0.499, 6.2], [9.228, 8.556, 6.858], [8.087, 7.658, 6.088], [5.133, 6.892, 8.481], [8.111, 5.044, 6.49], [3.501, 2.99, 6.052], [4.367, 2.756, 9.085], [4.866, 2.257, 6.542], [10.362, 2.768, 10.705], [2.849, 6.98, 5.695], [8.247, 3.994, 11.608], [3.508, 9.333, 8.375], [3.264, 0.193, 7.481], [6.653, 6.576, 8.032], [2.259, 8.384, 7.912], [4.324, 9.156, 12.418], [2.157, 5.816, 12.106], [10.338, 6.378, 13.377], [3.866, 10.268, 11.349], [0.204, 7.961, 6.4], [2.624, 4.336, 9.906], [7.738, 1.11, 11.042], [6.635, 7.323, 13.89], [5.302, 6.64, 16.121], [2.102, 1.754, 16.52], [8.663, 4.085, 9.026], [6.591, 0.454, 10.19], [3.373, 9.658, 9.933], [10.399, 5.436, 10.795], [6.654, 6.318, 15.159], [1.883, 1.838, 9.369], [10.004, 9.719, 13.193], [9.102, 10.183, 6.605], [2.8, 1.732, 5.269], [9.939, 0.973, 8.834], [10.361, 8.055, 23.304], [5.196, 10.452, 19.947], [8.648, 5.28, 19.953], [6.861, 2.808, 23.306], [1.556, 2.778, 19.932], [1.614, 4.101, 23.678], [3.361, 1.332, 21.917], [8.585, 7.905, 19.66], [10.359, 9.307, 21.72], [3.361, 2.806, 23.304], [5.038, 0.944, 18.036], [10.314, 9.158, 19.562], [3.417, 1.572, 14.217], [8.658, 6.549, 18.051], [8.611, 1.662, 23.731], [3.361, 6.583, 21.919], [6.862, 6.582, 21.918], [8.61, 9.351, 23.678], [8.611, 5.47, 22.206], [8.596, 10.438, 20.088], [10.362, 6.585, 21.915], [1.61, 1.66, 23.729], [1.675, 1.307, 18.48], [1.546, 5.299, 20.031], [3.226, 10.41, 18.149], [10.364, 3.914, 19.546], [3.361, 8.056, 23.305], [5.111, 1.66, 23.73], [1.596, 10.45, 20.098], [6.978, 8.046, 17.724], [10.36, 1.334, 21.918], [3.269, 5.236, 18.077], [10.392, 7.769, 17.905], [5.112, 6.91, 23.73], [4.94, 6.497, 18.084], [6.86, 9.306, 21.722], [10.36, 4.057, 21.724], [4.823, 2.046, 16.246], [6.946, 9.124, 19.653], [8.792, 1.44, 18.129], [6.862, 8.055, 23.305], [10.387, 0.097, 18.137], [0.059, 2.596, 17.997], [5.107, 4.101, 23.679], [8.608, 4.102, 23.68], [6.833, 5.294, 18.064], [6.861, 1.333, 21.918], [3.696, 2.306, 18.75], [8.613, 6.91, 23.731], [5.111, 0.22, 22.205], [6.437, 2.465, 18.472], [8.668, 2.761, 19.683], [3.361, 4.056, 21.72], [3.24, 3.973, 19.65], [6.976, 4.005, 19.627], [1.61, 0.22, 22.203], [5.093, 4.962, 20.005], [5.111, 5.47, 22.206], [5.11, 9.35, 23.679], [8.61, 0.221, 22.205], [6.861, 4.055, 21.722], [5.179, 7.879, 19.607], [3.352, 9.048, 19.572], [1.609, 9.351, 23.676], [2.767, 3.303, 12.324], [1.556, 7.96, 19.872], [3.361, 9.305, 21.721], [10.361, 2.806, 23.306], [1.54, 6.604, 18.419], [1.61, 5.471, 22.206], [1.61, 6.91, 23.73], [7.589, 9.525, 15.395], [8.108, 6.418, 15.991], [6.512, 4.845, 10.461], [10.368, 5.255, 17.928], [9.303, 1.494, 12.536], [5.733, 7.533, 11.747], [5.318, 10.299, 14.234], [7.595, 6.916, 10.497], [5.257, 9.824, 16.628], [8.965, 7.979, 14.192], [0.313, 3.375, 15.636], [2.938, 3.908, 15.389], [4.113, 5.251, 14.135], [8.513, 2.248, 16.382], [6.674, 3.438, 16.326], [3.216, 7.695, 17.968], [6.285, 4.811, 14.698]]}, "structure_after_r2SCAN": {"cell_angstrom": [10.5, 10.5, 29.0], "elements": "O O Si O O O O O O O Si O O O Si Si O O Si Si O O Si Si O O Si O Si Si O Si Si Si Si Si O Si Si O Si O Si O O O O O Si O O O O O O Si O O O O O O O Si O O Si O O O O O Hf O O Hf O O O O O Hf Hf Hf O Hf O O O O Hf O O O Hf O O Hf Hf O O O O O O O Hf O O O Hf Hf Hf O O O O O O O O Hf O O O Hf Hf Hf O Hf O Hf O O Hf O O O O Hf Hf Hf O O O Ca O Ca Ca Sr O O Ca Sr O Ca O Ca O O", "tags": "0101110100101101000010010111110001110000000001010000111101111101111110002112122122111122222122111122112112122111211221212211211212222112112212211111111111111111", "positions_angstrom": [[8.918, 8.432, 8.448], [2.817, 0.533, 12.309], [9.775, 1.052, 7.214], [6.86, 9.323, 9.906], [9.115, 9.072, 10.979], [5.162, 0.359, 11.129], [4.837, 8.443, 8.046], [0.851, 7.942, 11.474], [6.283, 1.078, 8.662], [0.777, 1.049, 6.627], [6.954, 10.575, 16.39], [5.702, 6.305, 5.618], [0.652, 0.19, 10.894], [5.0, 6.65, 10.024], [7.134, 6.383, 6.49], [2.291, 1.963, 12.955], [3.78, 4.45, 5.363], [2.109, 9.531, 5.502], [1.842, 8.138, 6.344], [5.511, 2.351, 8.016], [7.277, 11.673, 17.616], [2.535, 3.349, 7.316], [4.111, 5.93, 6.013], [9.366, 4.117, 10.561], [6.579, 3.515, 7.794], [0.814, 2.193, 13.523], [0.458, 1.463, 9.946], [4.49, 4.852, 11.839], [10.556, 9.361, 11.624], [8.204, 8.319, 9.882], [4.159, 5.885, 7.637], [8.142, 3.76, 7.516], [2.794, 3.078, 8.886], [3.355, 3.378, 15.226], [3.004, 4.538, 11.332], [0.557, 6.369, 11.931], [8.94, 2.442, 6.915], [2.239, 0.499, 6.2], [9.228, 8.556, 6.858], [8.087, 7.658, 6.088], [5.133, 6.892, 8.481], [8.111, 5.044, 6.49], [3.501, 2.99, 6.052], [4.367, 2.756, 9.085], [4.866, 2.257, 6.542], [10.294, 2.735, 10.709], [2.849, 6.98, 5.695], [8.22, 3.987, 11.646], [3.508, 9.333, 8.375], [3.264, 0.193, 7.481], [6.653, 6.576, 8.032], [2.259, 8.384, 7.912], [4.114, 8.826, 12.402], [2.088, 5.742, 11.996], [10.388, 6.371, 13.395], [3.741, 10.044, 11.41], [0.204, 7.961, 6.4], [2.594, 4.433, 9.749], [7.607, 1.113, 11.156], [6.812, 8.469, 13.66], [5.287, 7.934, 15.837], [2.146, 2.999, 16.238], [8.663, 4.085, 9.026], [6.561, 0.427, 10.199], [3.254, 9.637, 9.932], [10.323, 5.426, 10.794], [6.547, 7.454, 14.894], [1.885, 1.853, 9.348], [10.281, 9.889, 13.104], [9.102, 10.183, 6.605], [2.8, 1.732, 5.269], [9.939, 0.973, 8.834], [10.37, 9.271, 22.961], [5.239, 11.669, 19.593], [8.618, 6.491, 19.62], [6.87, 4.023, 22.964], [1.57, 3.997, 19.566], [1.623, 5.316, 23.336], [3.37, 2.548, 21.574], [8.597, 9.11, 19.394], [10.368, 10.522, 21.378], [3.37, 4.022, 22.962], [5.092, 2.158, 17.649], [10.319, 10.376, 19.219], [3.463, 2.156, 14.115], [8.638, 7.725, 17.814], [8.62, 2.877, 23.388], [3.37, 7.799, 21.576], [6.871, 7.798, 21.576], [8.618, 10.566, 23.336], [8.62, 6.686, 21.863], [8.613, 11.663, 19.757], [10.371, 7.8, 21.572], [1.619, 2.875, 23.386], [1.684, 2.518, 18.131], [1.561, 6.524, 19.698], [3.274, 11.625, 17.784], [10.384, 5.124, 19.186], [3.37, 9.272, 22.963], [5.12, 2.876, 23.387], [1.634, 11.664, 19.755], [7.085, 9.253, 17.387], [10.369, 2.549, 21.575], [3.259, 6.424, 17.71], [10.362, 8.988, 17.582], [5.121, 8.126, 23.388], [4.927, 7.686, 17.796], [6.869, 10.521, 21.379], [10.369, 5.273, 21.381], [4.819, 3.313, 15.945], [6.974, 10.347, 19.306], [8.81, 2.684, 17.77], [6.871, 9.271, 22.963], [10.414, 1.323, 17.814], [0.064, 3.828, 17.626], [5.116, 5.317, 23.336], [8.616, 5.318, 23.338], [6.778, 6.5, 17.785], [6.87, 2.549, 21.576], [3.794, 3.502, 18.496], [8.622, 8.125, 23.388], [5.12, 1.436, 21.863], [6.537, 3.648, 18.063], [8.69, 3.998, 19.342], [3.37, 5.272, 21.378], [3.252, 5.174, 19.3], [6.965, 5.184, 19.281], [1.619, 1.436, 21.86], [5.081, 6.183, 19.681], [5.12, 6.686, 21.863], [5.119, 10.566, 23.336], [8.618, 1.437, 21.863], [6.87, 5.271, 21.38], [5.211, 9.1, 19.259], [3.37, 10.28, 19.218], [1.618, 10.566, 23.334], [2.562, 3.064, 11.819], [1.555, 9.189, 19.532], [3.37, 10.52, 21.378], [10.37, 4.022, 22.964], [1.53, 7.829, 18.092], [1.619, 6.686, 21.863], [1.619, 8.126, 23.388], [7.769, 10.599, 15.049], [7.998, 7.331, 15.738], [6.441, 4.877, 10.565], [10.359, 6.5, 17.639], [9.263, 1.518, 12.655], [6.0, 7.864, 11.592], [5.37, 10.66, 13.82], [7.736, 6.936, 10.513], [5.402, 11.037, 16.234], [9.111, 8.409, 14.107], [0.299, 4.31, 14.995], [2.9, 4.778, 14.616], [3.873, 6.353, 13.512], [8.526, 3.379, 15.98], [6.705, 4.604, 15.837], [3.224, 8.904, 17.664], [6.067, 6.044, 14.267]]}, "run_times": ["melt and quench of 2 cells with the learned potential PET-MAD, 64 runs (160 atoms): 1,913 to 5,039 s each on 4 vCPUs (AMD EPYC, Intel Xeon).", "r²SCAN relaxation, 128 runs (160 atoms): 140 to 830 s each on 16 vCPUs (AMD EPYC, Intel Xeon).", "HSE06 single point, 4 runs (160 atoms): 437 to 638 s each on 16 vCPUs (AMD EPYC)."]}